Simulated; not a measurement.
{"formula": "CaLaCuSe3", "space_group": "Cmcm", "property": "large polarons", "method": {"name": "r²SCAN+rVV10, by Fröhlich's model and Feynman's solution of it, from the band masses, the Born charges and the vibrations at Γ, with the response to a field in r²SCAN", "program": "dft", "known_error": "In our tests on six simple semiconductors and halides, the electrons' coupling lay within 20% of the value that follows from measurements in five (listed by Devreese, arXiv:cond-mat/0004497) and was half of it in CuCl (whose measured phonon we took from memory), and holes, edges of d or f bands and compounds of Pb, Bi or Po weren't tested."}, "notes": ["Spin–orbit coupling is left out. Where an edge is made of the levels of Se, other than s levels, it can change that carrier's mass severalfold, and the other values change with the mass.", "Masses are in electron masses, at the polar phonons' energy from each band edge, and α is the Fröhlich coupling. The model leaves out short-range forces, which can trap a carrier whatever its α.", "Here k is in the reciprocal vectors of the cell that is given.", "The remaining notes are on the crystal's structure and ground state.", "r²SCAN+rVV10 puts Cu's and Ag's filled d levels too high, so such a compound's gap is typically 0.6 to 1.1 eV too narrow, and can close."], "caution": "Some of these results are doubtful; see the notes after them.", "structure": {"cell": {"a": 4.082, "b": 13.043, "c": 11.192}, "sites": [["Ca", "4c", 0, 0.2453, 0.25], ["La", "4a", 0, 0, 0], ["Cu", "4c", 0, 0.5266, 0.25], ["Se", "4c", 0, 0.9143, 0.25], ["Se", "8f", 0, 0.3516, 0.5847]], "relaxed_in": "r²SCAN+rVV10", "starting_structure": "a calculated one from the Alexandria database"}, "values": {"electron_frohlich_coupling": 1.84, "electron_polaron_binding_meV": 49, "electron_polaron_mass_m_e": 1.3, "hole_frohlich_coupling": 1.94, "hole_polaron_binding_meV": 52, "hole_polaron_mass_m_e": 2.2, "mean_longitudinal_polar_phonon_meV": 26}, "ground_state": {"method": "r²SCAN+rVV10", "program": "dft", "energy_above_hull_meV_per_atom": 53, "magnetic_order": "none"}, "notes_on_the_results": {"notes": ["ε∞ is 7.01 and ε₀ is 15.2, and 1/ε∞ − 1/ε₀, as a mean over directions, is 0.0768. The longitudinal polar modes that screen most lie between 24 and 29 meV.", "Electrons, at the zone-boundary point k = (0, 1, 0): the conductivity mass is 0.84, and α uses ⟨√m⟩² = 1.1. Summed over the polar modes, α is 1.84, and with a mean phonon of 26 meV the length √(ħ/2mω) is 11.8 Å. The polaron is bound by 48.8 meV, and its mass is 1.3. With the band's anisotropy, the coupling adds to the polaron's mass, to first order, as α = 2.17 would in a round band. By direction and band, the masses run from about 0.45 to 2.6 or more, so one mass stands for them only roughly.", "Holes, at Γ: the conductivity mass is 1.5, and α uses ⟨√m⟩² = 1.2, over 2 bands. Summed over the polar modes, α is 1.94, and with a mean phonon of 26 meV the length √(ħ/2mω) is 11.0 Å. The polaron is bound by 51.9 meV, and its mass is 2.2. With the band's anisotropy, the coupling adds to the polaron's mass, to first order, as α = 2.18 would in a round band. The bands' mixing, which is left out, would make the polaron heavier. By direction and band, the masses run from about 0.30 to 2.7 or more, so one mass stands for them only roughly.", "Each band within 0.12 eV of an edge is calculated out to 0.4 Å⁻¹ from it, and interpolated smoothly between the calculated directions. The conductivity mass is from the carriers' mean squared speed in those bands, by Boltzmann's weights. Their kT is set to two fifths of the phonons' energy, so that a parabolic band's current would be carried at that energy.", "For the coupling and the range of masses, a band is taken as a parabola in each direction, which understates α and the polaron's mass where it flattens further out. Where it doesn't reach the phonons' energy, the parabola is fitted where it comes nearest to that, and is rough. In the coupling, a split-off band counts by its Boltzmann factor at 300 K, or is left out if it's over 0.04 eV away and flat in some direction. A polaron's mass is the conductivity mass times the factor that Feynman's whole solution gives for the ellipsoid that best fits its band.", "With so narrow a calculated gap, ε∞ and a light band's mass can be far off, and the polarons' values with them."]}, "run_times": {"this_property": ["r²SCAN+rVV10 finite-difference Γ-point phonons with their ground state (12 atoms, 81 k-points): 49 s on 16 vCPUs (AMD EPYC).", "r²SCAN DFPT permittivity and Born charges with their ground state (12 atoms, 81 k-points, further k-points of its own for the field's response): 53 s on 16 vCPUs (AMD EPYC).", "r²SCAN+rVV10 single point with band energies, 2 runs (12 atoms, 40 k-points, bands at 56 k-points): 6 to 18 s each on 16 vCPUs.", "Together these used 34 vCPU-minutes."]}}